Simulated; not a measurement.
{"formula": "C12H30Cl2N2NiO6", "space_group": "P-1", "property": "relaxed structure and formation energy", "method": {"name": "r²SCAN+rVV10", "program": "dft", "known_error": "On molecular and organic crystals with hydrogen in our tests, none with a Hubbard U, it put 14 formation energies 0.1 eV per atom below their measured enthalpies, and made volumes 5% too small, on average. Its competing phases and elements may have used any of our builds. Put on one zero, their energies agreed within 0.13 meV per atom in nine of ten, but about one magnetic run in fifty ended in another state."}, "notes": ["The hull is built from a list of measured and predicted phases of these elements, in the same method. Most of those were relaxed by a learned potential and then loosely by DFT, which in a few left the potential's cell as it was.", "In our tests the cohesive energies of 22 transition metals missed by 0.4 eV per atom on average, and a compound carries its elements' errors in proportion.", "The formation energy leaves out zero-point energy, which matters with so much hydrogen.", "The cohesive energy is relative to free atoms, and not to free molecules.", "An organic compound can lie far above the hull and still keep, since its bonds change only over high barriers.", "The groups are judged by their atoms' distances, and leave out bonds to metals.", "A label such as H1 counts that element's sites, in the structure's order.", "Our list of phases has no other structure of this formula, so none was compared.", "Without a U, the gap in r²SCAN+rVV10 of a compound with moments on an open d shell can be several times too narrow.", "r²SCAN+rVV10 can choose the wrong magnetic order, or give one to a crystal that really has none."], "caution": "Some of these results are doubtful; see the notes after them.", "structure": {"cell": {"a": 7.228, "b": 7.325, "c": 8.862, "alpha": 110.07, "beta": 102.71, "gamma": 96.44}, "sites": [["N", "2i", 0.086, 0.929, 0.2114], ["H", "2i", 0.0533, 0.9095, 0.6153], ["H", "2i", 0.0488, 0.3677, 0.9229], ["H", "2i", 0.053, 0.2836, 0.711], ["H", "2i", 0.1289, 0.7081, 0.8106], ["H", "2i", 0.1096, 0.42, 0.4292], ["H", "2i", 0.196, 0.1128, 0.4706], ["H", "2i", 0.2343, 0.5987, 0.2568], ["H", "2i", 0.2753, 0.3248, 0.3181], ["H", "2i", 0.2913, 0.7976, 0.0985], ["H", "2i", 0.303, 0.0967, 0.7632], ["H", "2i", 0.3295, 0.7501, 0.5483], ["H", "2i", 0.3745, 0.3375, 0.9226], ["H", "2i", 0.3888, 0.1822, 0.0867], ["H", "2i", 0.3873, 1.0156, 0.2796], ["H", "2i", 0.4767, 0.7297, 0.3314], ["Ni", "1a", 0, 0, 0], ["C", "2i", 0.0671, 0.2427, 0.8202], ["C", "2i", 0.0877, 0.1053, 0.3601], ["C", "2i", 0.1279, 0.2935, 0.3277], ["C", "2i", 0.2664, 0.1991, 0.87], ["C", "2i", 0.28, 0.8765, 0.2247], ["C", "2i", 0.3267, 0.7472, 0.3239], ["O", "2i", 0.0002, 0.7258, 0.829], ["O", "2i", 0.2719, 0.1106, -0.0078], ["O", "2i", 0.3004, 0.835, 0.4857], ["Cl", "2i", 0.3684, 0.6297, 0.7444]], "relaxed_in": "r²SCAN+rVV10", "before_relaxation": {"source": "a measured one from the Crystallography Open Database", "space_group": "P-1", "cell": {"a": 7.374, "b": 7.469, "c": 9.03, "alpha": 109.58, "beta": 103.12, "gamma": 96.81}, "sites": [["N", "2i", 0.0827, 0.925, 0.2075], ["H", "2i", 0.0353, 0.9201, 0.6237], ["H", "2i", 0.0545, 0.3537, 0.9097], ["H", "2i", 0.0571, 0.2706, 0.7282], ["H", "2i", 0.1002, 0.7256, 0.8263], ["H", "2i", 0.1014, 0.3856, 0.4112], ["H", "2i", 0.1821, 0.1016, 0.4465], ["H", "2i", 0.2345, 0.6222, 0.2675], ["H", "2i", 0.2497, 0.3094, 0.3221], ["H", "2i", 0.2819, 0.8055, 0.1163], ["H", "2i", 0.2925, 0.1162, 0.7873], ["H", "2i", 0.3118, 0.7681, 0.5232], ["H", "2i", 0.3576, 0.3227, 0.9235], ["H", "2i", 0.364, 0.1725, 0.0752], ["H", "2i", 0.3677, 0.9902, 0.2746], ["H", "2i", 0.4465, 0.7303, 0.3318], ["Ni", "1a", 0, 0, 0], ["C", "2i", 0.069, 0.2441, 0.8254], ["C", "2i", 0.0846, 0.0954, 0.3547], ["C", "2i", 0.1216, 0.2822, 0.3249], ["C", "2i", 0.2649, 0.2044, 0.8788], ["C", "2i", 0.2738, 0.8726, 0.2236], ["C", "2i", 0.3189, 0.7459, 0.3222], ["O", "2i", 0.0051, 0.7363, 0.8287], ["O", "2i", 0.2674, 0.1213, 0.0009], ["O", "2i", 0.297, 0.8338, 0.4817], ["Cl", "2i", 0.3655, 0.6356, 0.7436]]}}, "values": {"formation_energy_eV_per_atom": -0.426, "energy_above_hull_meV_per_atom": 157, "cohesive_energy_eV_per_atom": 4.14, "band_gap_eV": 2.93, "gap_is_direct": false, "least_direct_gap_eV": 3.58, "density_g_per_cm3": 1.69, "volume_Å3_per_atom": 7.94, "magnetic_order": "ferromagnetic", "kind_of_order_is_decided_in_this_method": false, "net_moment_μB_per_formula_unit": 2.0, "covalent_groups_of_non_metals_per_formula_unit": {"C6H15NO3": 2}, "dimensions_of_bonding": 0, "is_polar": false, "nearest_neighbours_Å": {"H–O": 0.98, "H–C": 1.09, "N–C": 1.48, "H–Cl": 2.03, "Ni–O": 2.06}, "neighbours": {"N": "3 C (1 at 1.48 and 2 at 1.49 Å) and 1 Ni at 2.10 Å", "H1, H2, H3, H5, H6, H7, H8, H9, H10, H12, H14 and H15": "1 C at 1.09 to 1.10 Å", "H4, H11 and H13": "1 O at 0.98 to 0.99 Å, facing 1 Cl at 2.03 to 2.18 Å (O–H···Cl 163 to 171°)", "Ni": "4 O at 2.06 Å and 2 N at 2.10 Å [NiO₄N₂ octahedron, angles 82 to 98°]", "C1, C2 and C5": "2 H at 1.09 to 1.10 Å (107 to 108° apart), 1 N at 1.48 to 1.49 Å and 1 C at 1.51 to 1.52 Å (N–C–C 110 to 116°)", "C3, C4 and C6": "2 H at 1.09 to 1.10 Å (107 to 108° apart), 1 O at 1.42 to 1.44 Å and 1 C at 1.51 to 1.52 Å (O–C–C 109 to 110°)", "O1 and O2": "1 H at 0.99 Å, 1 C at 1.44 Å and 1 Ni at 2.06 Å (C–O–Ni 106 to 113°)", "O3": "1 H at 0.98 Å and 1 C at 1.42 Å", "Cl": "2 H at 2.03 Å (111° apart)"}, "lowest_mixture_of_other_formulas": [{"formula": "H2O", "space_group": "R-3", "share_of_atoms": 0.34, "formation_energy_eV_per_atom": -1.067, "structure_is_from": "the Materials Project"}, {"formula": "CH4", "space_group": "I-43m", "share_of_atoms": 0.236, "formation_energy_eV_per_atom": -0.258, "structure_is_from": "the Materials Project"}, {"formula": "NH4Cl", "space_group": "P-43m", "share_of_atoms": 0.226, "formation_energy_eV_per_atom": -0.706, "structure_is_from": "the Materials Project"}, {"formula": "C", "share_of_atoms": 0.179}, {"formula": "Ni", "share_of_atoms": 0.019}], "energy_above_that_mixture_meV_per_atom": 157}, "measured": ["Measured at 293 K: a = 7.374 Å, b = 7.469 Å, c = 9.030 Å, α = 109.58°, β = 103.12° and γ = 96.81° (Acta Crystallographica C, 1995; COD 2003896). The relaxed volume is 5.6% smaller. In the measured cell, the relaxed fractional coordinates put every atom but H within 0.11 Å of its measured place, and every H within 0.32 Å. A measured place of H is often rough, above all where it was found with X-rays, which hardly see H and put it too near the atom that it is bonded to."], "notes_on_the_results": {"notes": ["DFT reaches this structure both by itself and after a learned potential has taken the relaxation's first steps. No distortion of lower symmetry was looked for, except any that an order of spins or orbitals brings, so the crystal may be unstable against one.", "Its volume ends 6% smaller than in the measured structure from which it began. The calculation leaves out thermal and zero-point expansion.", "The strongest bonds, judged by their lengths, form separate NiC₁₂O₆N₂H₃₀ groups and single Cl atoms, and the shortest contact between those is H–Cl at 2.03 Å. Between atoms other than H it is O–Cl at 3.00 Å.", "The formation energy is relative to N₂ molecules, H₂ molecules, ferromagnetic fcc Ni, graphite, O₂ molecules and Cl₂ molecules.", "The magnetic order is undecided, since the lowest states are too close to rank with confidence. The spins lie 7.2 Å or more apart and hardly couple, so they would be paramagnetic at all but the lowest temperatures.", "The band gap runs from the top of the valence bands at the zone-boundary point k = (0.5, 0.5, −0.5) in the majority spin to the bottom of the conduction bands at the zone-boundary point k = (0.5, −0.5, 0) in the other. The least direct gap within one spin lies at the zone-boundary point k = (0.5, −0.5, 0). Here k is in the reciprocal axes of the conventional cell."]}, "run_times": {"relaxation_and_ground_state": ["The learned potential PET-OMat, first guess at the structure, which DFT may not use (53 atoms): 22 s on 4 vCPUs (Intel Xeon).", "r²SCAN+rVV10 single point, 19 runs: from 6 s (53 atoms, 18 k-points, light settings) to 37 s (53 atoms, 100 k-points, spin-polarised) on 16 vCPUs (AMD EPYC), summing to 3.8 min.", "r²SCAN+rVV10 relaxation, 6 runs (spin-polarised): from 22 s (53 atoms, 36 k-points, 2 steps) to 57 s (106 atoms, 50 k-points, 2 steps) on 16 vCPUs (AMD EPYC), summing to 3.4 min.", "r²SCAN+rVV10 single point with band energies, 2 runs (53 atoms, 100 k-points, spin-polarised): 39 s (bands at 22 k-points) and 41 s (bands at 79 k-points) on 16 vCPUs (AMD EPYC).", "Together these used 2.3 vCPU-hours."]}}